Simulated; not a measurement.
{"formula": "BaLaS2F", "space_group": "P4/nmm", "property": "band gap", "method": {"name": "HSE06, without phonons or spin–orbit coupling, but for the values that name the coupling", "program": "dft", "known_error": "In our tests on 150 semiconductors to which it gave 1 to 4 eV, HSE06 missed the measured gap by 0.3 eV on average, and was up to about 1 eV too narrow in ionic ones."}, "notes": ["In our tests on 16 gaps under 4 eV, HSE06 with the coupling was 0.2 eV narrower than measured on average, and it can be 1 eV narrower in an ionic crystal."], "structure": {"origin_choice": 2, "cell": {"a": 4.214, "c": 14.497}, "sites": [["Ba", "2c", 0.25, 0.25, 0.1072], ["La", "2c", 0.25, 0.25, 0.6208], ["S", "2c", 0.25, 0.25, 0.4071], ["S", "2c", 0.25, 0.25, 0.7996], ["F", "2a", 0.75, 0.25, 0]], "relaxed_in": "r²SCAN+rVV10", "starting_structure": "a calculated one from the Alexandria database"}, "values": {"band_gap_eV": 1.24, "gap_type": "direct", "valence_top_at": "Γ", "conduction_bottom_at": "Γ", "least_direct_gap_eV": 1.24, "band_gap_with_spin_orbit_eV": 1.19}, "ground_state": {"method": "r²SCAN+rVV10", "program": "dft", "energy_above_hull_meV_per_atom": 115, "band_gap_eV": 0.77, "magnetic_order": "none"}, "notes_on_the_results": {"notes": ["The gap with spin–orbit coupling is HSE06's, less the 0.05 eV that the coupling takes from the gap in r²SCAN on this structure."]}, "run_times": {"this_property": ["HSE06 single point with band energies (10 atoms, 98 k-points, bands at 2 k-points): 29 s on 16 vCPUs (AMD EPYC).", "r²SCAN single point, 2 runs (10 atoms): 7 s (32 k-points) and 14 s (243 k-points) on 4 vCPUs (AMD EPYC).", "r²SCAN single point with band energies (10 atoms, 128 k-points, bands at 78 k-points): 8 s on 16 vCPUs (AMD EPYC).", "r²SCAN single point with band energies (10 atoms, 128 k-points, bands at 3 k-points): 14 s on 4 vCPUs (AMD EPYC).", "r²SCAN+SOC single point with band energies (10 atoms, 64 k-points, with a search for the band edges over many further k-points): 11 s on 16 vCPUs (AMD EPYC).", "Together these used 15 vCPU-minutes.", "Of these, the runs added for a study of the band edges with spin–orbit coupling (methods run: r²SCAN, r²SCAN+SOC) used 7.4 vCPU-minutes.", "A calculation may also rest on runs that weren't added for it."]}}